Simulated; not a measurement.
{"formula": "Pd4AuSn", "space_group": "C2/m", "property": "electric field gradients and quadrupole couplings", "method": {"name": "r²SCAN", "program": "our DFT code", "known_error": "These runs use's own PAW data, which differ from the ground state's."}, "notes": ["The gradients are for atoms at rest. Vzz is the tensor's principal value of largest size. A coupling is the size of eQVzz/h, for the isotope's tabulated quadrupole moment Q (Stone, IAEA, INDC(NDS)-0833, 2021). A site's number counts its element's sites in the structure's order.", "Spin–orbit coupling is left out, which can move the gradients at and beside Au and Sn. In our tests it moved some heavy elements' by next to nothing, and Bi's in Bi₂Se₃ by over half."], "caution": "Some of these results are doubtful; see the notes after them.", "values": {"sites": {"Pd1": {"Vzz_1e21_V_per_m2": -3.79, "asymmetry": 0.25, "isotope": "105Pd", "quadrupole_coupling_size_MHz": 60.5, "highest_NQR_line_MHz": 17.9}, "Pd2": {"Vzz_1e21_V_per_m2": -3.96, "asymmetry": 0.64, "isotope": "105Pd", "quadrupole_coupling_size_MHz": 63.1, "highest_NQR_line_MHz": 17.7}, "Au": {"Vzz_1e21_V_per_m2": 12.6, "asymmetry": 0.43, "Vzz_axis": "along c (towards a neighbouring Sn)", "isotope": "197Au", "quadrupole_coupling_size_MHz": 167, "highest_NQR_line_MHz": 86.2}, "Sn": {"Vzz_1e21_V_per_m2": 7.61, "asymmetry": 0.34}}}, "structure": {"cell": {"a": 8.88, "b": 3.937, "c": 5.812, "beta": 108.26}, "sites": [["Pd", "4i", 0.3338, 0, 0.1699], ["Pd", "4i", 0.3358, 0, 0.6655], ["Au", "2a", 0, 0, 0], ["Sn", "2c", 0, 0, 0.5]], "relaxed_in": "r²SCAN", "starting_structure": "a calculated one from the Alexandria database"}, "ground_state": {"method": "r²SCAN", "program": "our DFT code", "energy_above_hull_meV_per_atom": 42, "magnetic_order": "none"}, "notes_on_the_results": {"notes": ["By Löwdin's projections in our DFT code, Au's d orbitals hold 9.69 electrons, and dxy + dx²−y² − (dxz + dyz)/2 − dz² is +0.04, with z along the axis of Vzz. These counts move charge from anions to cations, so they compare only between sites with like neighbours, and to about 0.03 electron. A positive imbalance makes Vzz more positive, but uneven p orbitals, which aren't counted, often outweigh it.", "The gradient at Pd1 and Pd2 is what is left of large parts that cancel. In our repeats of gradients over 0.3 × 10²¹ V/m² that passed our other checks, our DFT code's and VASP's sizes differed by over a quarter at 3 of 36 sites of Pd.", "The gradient at Au is less sure than the known error says. Those of linear gold(I) were 11 to 38% too small, and those of square-planar gold(III) up to 1.9 mm/s off, most of all where the measured one is near zero.", "At Pd1, Pd2 and Sn, a coarser mesh of k-points may change the gradient by up to a quarter, or by 0.04 × 10²¹ V/m² where it is small."]}, "run_times": {"this_property": ["Our DFT code, r²SCAN single point with electric field gradients (6 atoms, 4,500 k-points): 76 s on 16 vCPUs (Intel Xeon).", "Our DFT code, r²SCAN single point with electric field gradients on a coarser k-mesh as a check (6 atoms, 1,920 k-points): 1.7 min on 4 vCPUs (Intel Xeon).", "Our DFT code, r²SCAN single point (6 atoms, 972 k-points): 37 s on 4 vCPUs (AMD EPYC).", "Together these used 29 vCPU-minutes."]}}